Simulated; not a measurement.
{"series": "TaCl* + H* → Ta* + HCl*, on the clean faces of conductors", "what_changes": "the face", "about": "These values are gathered from the members' own records, and the series may have further members that aren't given here. A pair of members is compared in the methods that have both. The methods disagree on it if two put it in opposite orders, each by more than any stated margin, and it's otherwise too close to tell if one is within that margin. Signs are counted likewise. A percentage is null where the mean size is within the margin. Agreement between methods doesn't show that they're right.", "quantities": [{"quantity": "the reaction's energy, in eV", "methods_and_checks": ["Plane-wave PAW DFT. rev-vdW-DF2 made the structures and vibrations, from starts that learned potentials proposed, and r²SCAN+rVV10, optB88-vdW and RPBE are single points on those structures. optB88-vdW is close kin to rev-vdW-DF2, so their agreement shows little, and RPBE has no dispersion, so it binds large fragments too weakly. A star marks what is adsorbed. Each fragment is alone in its cell on a clean face, where a film that grows is crowded and rough. Energies are electronic, with no zero-point energy unless they say so. Against 9 binding energies of H, O and small molecules on Ru, Rh and Ir, derived from measurements, the mean absolute error was 0.33 eV (29% of the mean size) in rev-vdW-DF2, 0.49 (43%) in r²SCAN+rVV10, 0.33 (29%) in optB88-vdW and 0.29 (25%) in RPBE. In rev-vdW-DF2, all of them were too strong. RPBE's error is mostly that of NH₃ and two alkanes, which it binds too weakly or not at all. In rev-vdW-DF2, 7 differences between them of over 0.2 eV (0.61 on average) were 25% off, and 100% had the right sign. So rev-vdW-DF2 missed our pass mark (0.2 eV and 25%, with differences under 50% off and 85% right in sign). Trends between faces are barely tested. No measured case had a halogen, a precursor or a large ligand, or was on Mo or a compound. In all 26 whole reactions that were checked against tabulated enthalpies (of metal halides, carbonyls and RuO₄), all four methods put the way from the gaseous precursor to the film too far uphill, by a mean 1.6 to 1.9 eV a molecule (47% to 57% of the mean size). Their spread doesn't show this error, and how it's shared among the steps is unknown."], "members": [{"member": "Al₃Ta(110)", "rev-vdW-DF2": 2.05, "r²SCAN+rVV10": 2.36, "optB88-vdW": 2.11, "RPBE": 2.05}, {"member": "TaSi₂(10-12)", "rev-vdW-DF2": 2.71, "r²SCAN+rVV10": 2.98, "optB88-vdW": 2.7, "RPBE": 2.6}], "agreement": {"margin": 0.05, "all methods but RPBE": {"on_each_member's_sign": {"agree": 2, "disagree": 0}, "on_each_pair's_order": {"agree": 1, "disagree": 0}}, "all methods": {"on_each_member's_sign": {"agree": 2, "disagree": 0}, "on_each_pair's_order": {"agree": 1, "disagree": 0}}, "r²SCAN+rVV10 against rev-vdW-DF2": {"on_each_member's_sign": {"agree": 2, "disagree": 0}, "on_each_pair's_order": {"agree": 1, "disagree": 0}, "mean_difference": 0.29, "mean_absolute_difference_as_percent_of_the_mean_size": 12.2, "mean_absolute_difference_in_changes_between_members_as_percent_of_their_mean_size": 6.1}, "optB88-vdW against rev-vdW-DF2": {"on_each_member's_sign": {"agree": 2, "disagree": 0}, "on_each_pair's_order": {"agree": 1, "disagree": 0}, "mean_difference": 0.025, "mean_absolute_difference_as_percent_of_the_mean_size": 1.5, "mean_absolute_difference_in_changes_between_members_as_percent_of_their_mean_size": 10.6}, "RPBE against rev-vdW-DF2": {"on_each_member's_sign": {"agree": 2, "disagree": 0}, "on_each_pair's_order": {"agree": 1, "disagree": 0}, "mean_difference": -0.055, "mean_absolute_difference_as_percent_of_the_mean_size": 2.3, "mean_absolute_difference_in_changes_between_members_as_percent_of_their_mean_size": 16.7}}}, {"quantity": "the barrier, as the rise from the reactants to the highest of them, the top and the products, in eV", "methods_and_checks": ["Plane-wave PAW DFT. rev-vdW-DF2 made the structures and vibrations, from starts that learned potentials proposed, and r²SCAN+rVV10, optB88-vdW and RPBE are single points on those structures. optB88-vdW is close kin to rev-vdW-DF2, so their agreement shows little, and RPBE has no dispersion, so it binds large fragments too weakly. A star marks what is adsorbed. Each fragment is alone in its cell on a clean face, where a film that grows is crowded and rough. Energies are electronic, with no zero-point energy unless they say so. Against 15 barriers of small molecules on Ru, Rh, Ir and NiAl, derived from measurements (three are those of functionals that match molecular beams, one of them RPBE), the mean absolute error was 0.41 eV (46% of the mean size) in rev-vdW-DF2, 0.50 (55%) in r²SCAN+rVV10, 0.35 (39%) in optB88-vdW and 0.16 (18%) in RPBE. On average rev-vdW-DF2 put the 7 from the gas 0.56 eV (77%) too low, the 5 splittings on the surface 0.29 eV (31%) too low and the 3 recombinations 0.28 eV (22%) too high. In rev-vdW-DF2, 29 differences between them of over 0.2 eV (0.87 on average) were 58% off, and 86% had the right sign. So rev-vdW-DF2 missed our pass mark (0.2 eV and 25%, with differences under 50% off and 85% right in sign). RPBE met it. Trends between faces are barely tested. No measured case had a halogen, a precursor or a large ligand, or was on Mo or a silicide. In all 26 whole reactions that were checked against tabulated enthalpies (of metal halides, carbonyls and RuO₄), all four methods put the way from the gaseous precursor to the film too far uphill, by a mean 1.6 to 1.9 eV a molecule (47% to 57% of the mean size). Their spread doesn't show this error, and how it's shared among the steps is unknown."], "members": [{"member": "Al₃Ta(110)", "note": "The minimum just before the top, with the reactants side by side, lies 0.58 eV below them apart, so the barrier from there is that much higher.", "rev-vdW-DF2": 2.05, "r²SCAN+rVV10": 2.36, "optB88-vdW": 2.11, "RPBE": 2.05}, {"member": "TaSi₂(10-12)", "rev-vdW-DF2": 3.01, "r²SCAN+rVV10": 3.3, "optB88-vdW": 3.04, "RPBE": 3.01}, {"member": "ε-TaN(10-11)", "note": "On the lowest proposed path DFT couldn't converge this step's saddle, so the barrier is only an estimate, which may be too high or too low. No minimum was found for HCl on this face, so the barrier leaves out the products. With HCl as a gas they lie 3.94 eV above the reactants in rev-vdW-DF2, and 0.32 eV above this top, so freeing it takes at least that much more. ", "rev-vdW-DF2": 3.62, "r²SCAN+rVV10": 3.91, "optB88-vdW": 3.66, "RPBE": 3.53}], "agreement": {"margin": 0.05, "all methods but RPBE": {"on_each_member's_sign": {"agree": 3, "disagree": 0}, "on_each_pair's_order": {"agree": 3, "disagree": 0}}, "all methods": {"on_each_member's_sign": {"agree": 3, "disagree": 0}, "on_each_pair's_order": {"agree": 3, "disagree": 0}}, "r²SCAN+rVV10 against rev-vdW-DF2": {"on_each_member's_sign": {"agree": 3, "disagree": 0}, "on_each_pair's_order": {"agree": 3, "disagree": 0}, "mean_difference": 0.297, "mean_absolute_difference_as_percent_of_the_mean_size": 10.3, "mean_absolute_difference_in_changes_between_members_as_percent_of_their_mean_size": 1.3}, "optB88-vdW against rev-vdW-DF2": {"on_each_member's_sign": {"agree": 3, "disagree": 0}, "on_each_pair's_order": {"agree": 3, "disagree": 0}, "mean_difference": 0.0433, "mean_absolute_difference_as_percent_of_the_mean_size": 1.5, "mean_absolute_difference_in_changes_between_members_as_percent_of_their_mean_size": 1.9}, "RPBE against rev-vdW-DF2": {"on_each_member's_sign": {"agree": 3, "disagree": 0}, "on_each_pair's_order": {"agree": 3, "disagree": 0}, "mean_difference": -0.03, "mean_absolute_difference_as_percent_of_the_mean_size": 1.0, "mean_absolute_difference_in_changes_between_members_as_percent_of_their_mean_size": 5.7}}}]}